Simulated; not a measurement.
{"formula": "TmCd2", "space_group": "P6/mmm", "property": "orbital make-up of the electronic states", "method": {"name": "r²SCAN, with Löwdin's projections of the states", "program": "our DFT code", "known_error": "In our tests on 61 crystals, our DFT code and VASP agreed within 0.05 eV on a centre and 1 point on a share nine times in ten, but another choice of orbitals often changes a share by 10 to 60% of itself, and typically moves a centre by 0.1 eV, or by 0.3 for an early metal's d and 0.7 for a metal's p."}, "notes": ["Our DFT code projects the states on free atoms' orbitals, made orthogonal by Löwdin's method, and our own script averages over energy, so counts and shares are approximate.", "A shell's centre is the mean energy of the middle 80% of its filled states, over all its element's atoms, and its marks are the means around their 10% and 90% points. Its count includes its share of the bonds, so a formally empty shell has one too.", "In our tests against measurement (in arXiv:1505.05245 and arXiv:2007.11150), r²SCAN put the d states of Zn and Cd 1.6 to 3.2 eV too high.", "Energies are from the Fermi level, and states are counted down to −17 eV. A shell may have gaps between its marks, so its centre is a mean and needn't be a level. Weight in a distant band can pull a mark far out, and the centre too.", "Densities of states are of both spins, and are converged to about 5%, except beside narrow peaks and in dips. Those at the Fermi level are averaged over about 0.1 eV, so beside a steep edge they take in its tail.", "The rest of the states lies in shells that aren't named, such as most elements' outer s, or in no orbital, as between the atoms. Most metals' empty p shells aren't projected on, so their neighbours' counts and shares take in part of that weight.", "The d shell of Tm is wide enough to take in part of the neighbours' states, so its weight in the filled states and at the Fermi level can be too high.", "The remaining notes are on the crystal's structure and ground state.", "Tm is calculated as trivalent, with its 4f electrons held in the core, so their moment and levels are left out. Its PAW file is pslibrary's, regenerated with an added f projector that was set by agreement with VASP."], "values": {"filled_shells": {"Tm 5d": {"electrons_per_atom": 2.6, "centre_eV": -1.82, "lower_mark_eV": -5.5, "upper_mark_eV": -0.2}, "Cd 4d": {"electrons_per_atom": 9.9, "centre_eV": -9.11, "lower_mark_eV": -9.6, "upper_mark_eV": -8.5}}, "states_at_the_fermi_level_per_eV_per_atom": 0.61, "mean_states_per_eV_per_atom_in_ranges_from_the_fermi_level": {"−1.5 to 0 eV": 0.56, "−0.3 to 0 eV": 0.57, "0 to 0.3 eV": 0.68, "0 to 1.5 eV": 0.49}, "shares_at_the_fermi_level_percent": {"Tm 5d": 69, "Cd 4d": 2, "the rest": 29}, "states_at_the_fermi_level_per_eV_per_atom_of_its_element": {"Tm 5d": 1.26, "Cd 4d": 0.016}}, "structure": {"cell": {"a": 4.872, "c": 3.408}, "sites": [["Tm", "1a", 0, 0, 0], ["Cd", "2d", "1/3", "2/3", 0.5]], "relaxed_in": "r²SCAN", "starting_structure": "a measured one from the Crystallography Open Database"}, "ground_state": {"method": "r²SCAN", "program": "our DFT code", "energy_above_hull_meV_per_atom": 0, "magnetic_order_without_4f_moments": "none"}, "notes_on_the_results": {"notes": ["Within 1.5 eV of the Fermi level the density of states, per eV and atom and averaged over about 0.1 eV, is highest (0.76) at +0.30 eV. It stays above half of that from −1.58 to +0.97 eV, which reaches beyond those 1.5 eV. Within 1.5 eV of the Fermi level it is lowest (0.25) at the upper end of that range.", "The remaining notes are on the crystal's structure and ground state.", "The crystal's relaxation began in space group P-3m1 with 3 atoms in the primitive cell, and ended within 0.03 Å of the higher symmetry of space group P6/mmm."]}, "run_times": {"this_property": ["Our DFT code, r²SCAN single point with density of states (3 atoms, 810 k-points, 4,864-point k-mesh for the density of states): 18 s on 4 vCPUs (AMD EPYC)."]}}